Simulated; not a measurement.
{"formula": "Ca2NiCoO6", "space_group": "I4/m", "property": "magnetic ground state among collinear orders", "method": {"name": "r²SCAN+U (U = 2.4 eV on Ni and 2.3 eV on Co)", "program": "dft", "known_error": "On oxides and halides with a U in our tests, it told rightly whether a magnet has a net moment or is an antiferromagnet in 158 of 184, missed measured ordered moments by 0.3 μB on average, and gave an order to 10 of 11 that really have none. Its competing phases and elements may have used any of our builds. Put on one zero, their energies agreed within 0.13 meV per atom in nine of ten, but about one magnetic run in fifty ended in another state."}, "notes": ["The moments are spins alone, and a site's is that within a sphere whose radius is about 0.4 of its atom's shortest bond.", "A label such as O1 counts that element's sites, in the structure's order.", "The polarisation is averaged over about 0.1 eV."], "caution": "Some of these results are doubtful; see the notes after them.", "values": {"magnetic_order": "ferromagnetic", "kind_of_order_is_decided_in_this_method": true, "net_moment_μB_per_formula_unit": 3.0, "magnetisation_T": 0.34, "site_moments_μB": {"Ni": 0.96, "Co": 2.3, "O1": 0.09, "O2": -0.16}, "spin_polarisation_at_fermi_level_percent": 100, "whole_band_gap_of_the_insulating_spin_eV": 1.07, "list_of_orders": [{"order": "parallel spins", "energy_meV_per_magnetic_atom": 0}, {"order": "spins opposed in 1/4 of the Co–Ni pairs at 3.70 Å and none at 3.78 Å", "energy_meV_per_magnetic_atom": 31}, {"order": "spins opposed in half of the Co–Ni pairs at 3.70 Å and none at 3.78 Å", "energy_meV_per_magnetic_atom": 66}, {"order": "spins opposed in none of the Co–Ni pairs at 3.70 Å and all at 3.78 Å", "energy_meV_per_magnetic_atom": 95}]}, "structure": {"cell": {"a": 5.24, "c": 7.568}, "sites": [["Ca", "4d", 0, 0.5, 0.25], ["Ni", "2a", 0, 0, 0], ["Co", "2b", 0, 0, 0.5], ["O", "4e", 0, 0, 0.2584], ["O", "8h", 0.1883, 0.3072, 0]], "relaxed_in": "r²SCAN+U (U = 2.4 eV on Ni and 2.3 eV on Co)", "starting_structure": "a calculated one from the Alexandria database"}, "ground_state": {"method": "r²SCAN+U", "program": "dft", "energy_above_hull_meV_per_atom": 114}, "notes_on_the_results": {"notes": ["By their coarse meshes of k-points, the list's energies can be several meV off.", "The pairs that O bridges at over 140° are Co–O–Ni at 3.70 Å (153°) and 3.78 Å (180°).", "This is the lowest state found from nine collinear starts. The list's distances and energies, per Ni or Co atom, are from rougher runs with fewer k-points, on the structure relaxed from parallel spins. With the two compared states relaxed and with the full k-points, the best other state of short period (spins opposed in half of the pairs at 3.70 Å and none at 3.78 Å) lies 62 meV per Ni or Co atom higher. An order that turns over less often, as with two layers up and two down, or unevenly, as with one spin in four, lies closer to parallel spins, at +28 meV per Ni or Co atom with the full k-points, but isn't counted as the best other state. The list leaves out further states, from +99 up.", "The Ni and Co ions lie on a symmetry axis and, by a rough count from the net moment, may have their d level partly filled, and no run started from a Jahn–Teller distortion that alternates from ion to ion. So r²SCAN+U could have missed a gap that needs such a distortion, or an order of the orbitals or charges.", "The electrons with a U may settle in several states, and this is the lowest that a search found in this cell.", "It is a half-metal, with its gap in the minority spin.", "The crystal comes out as a metal with its U, which suits insulators: a U favours moments, and an order of charges or orbitals that would open a gap can be missed."]}}